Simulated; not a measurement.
{"formula": "Ba8InSn2", "space_group": "C2/m", "property": "Mössbauer parameters", "of": {"nucleus": "119Sn"}, "method": {"name": "r²SCAN", "program": "dft", "known_error": "These runs use the DFT code's usual PAW data, as the ground state did."}, "notes": ["The parameters are for atoms at rest. Velocities are for the γ ray of 23.87 keV. The splitting has the sign of eQVzz, for the excited level's tabulated quadrupole moment Q of −132 mb (Stone, IAEA, INDC(NDS)-0833, 2021).", "The hyperfine field rests on the calculated magnetic order, leaves out its orbital and dipolar parts, and isn't given as a value. At Sb in Pd₂MnSb it was 15% too large (Phys. Rev. C 13, OSTI 7362589).", "The isomer shift is against CaSnO₃ or SnO₂, from the density at the nucleus by a straight line that is fitted to the measured shifts of 27 sites. How well it ranks similar crystals hasn't been tested.", "Spin–orbit coupling is left out, which can move the gradients at and beside In and Sn. In our tests it moved some heavy elements' by next to nothing, and Bi's in Bi₂Se₃ by over half.", "The gradients are those of the magnetic state, whose order, uneven filling of the orbitals or slight distortion can give a site a gradient or an asymmetry that the structure's symmetry forbids."], "caution": "The crystal's structure or ground state is in some doubt; see the notes after the results.", "values": {"sites": {"Sn": {"isomer_shift_mm_per_s": 1.94, "quadrupole_splitting_mm_per_s": 0.35, "Vzz_1e21_V_per_m2": -3.96, "asymmetry": 0.6, "Vzz_axis": "along b", "contact_hyperfine_field_T": null}}}, "structure": {"cell": {"a": 21.767, "b": 5.974, "c": 8.241, "beta": 104.16}, "sites": [["Ba", "4i", 0.0936, 0, 0.4446], ["Ba", "4i", 0.1629, 0, 0.9537], ["Ba", "4i", 0.2931, 0, 0.6923], ["Ba", "4i", 0.4671, 0, 0.2065], ["In", "2a", 0, 0, 0], ["Sn", "4i", 0.307, 0, 0.2802]], "relaxed_in": "r²SCAN", "starting_structure": "a calculated one from the Alexandria database"}, "ground_state": {"method": "r²SCAN", "program": "dft", "energy_above_hull_meV_per_atom": null, "magnetic_order": "antiferromagnetic"}, "notes_on_the_results": {"notes": ["At Sn the calculation gives a contact hyperfine field of size 3.7 T.", "By Löwdin's projections in the DFT code, Sn's valence shell holds 1.41 s and 3.23 p electrons, of which the p orbital along the axis of Vzz holds 1.09 electrons, and the two across it 1.07 each on average. These counts move charge from anions to cations, so they compare only between sites with like neighbours, and to about 0.03 electron. In our tests an imbalance of under 0.2 electron followed the gradient poorly. In a few test crystals an s electron was worth about +3.6 mm/s of shift, and a p electron −0.4.", "The remaining notes are on the crystal's structure and ground state.", "DFT often gives a metal weak moments that the real one lacks, so this one's may not be real.", "We don't give the energy above the hull, which is in doubt."]}, "run_times": {"this_property": ["r²SCAN single point with electric field gradients (22 atoms, 192 k-points, spin-polarised): 2.6 min on 16 vCPUs (Intel Xeon).", "r²SCAN single point with electric field gradients on a coarser k-mesh as a check (22 atoms, 100 k-points, spin-polarised): 61 s on 16 vCPUs (Intel Xeon).", "r²SCAN single point (22 atoms, 100 k-points, spin-polarised): 8.6 min on 32 vCPUs (Intel Xeon).", "r²SCAN single point (22 atoms, 100 k-points, spin-polarised): 4.0 min on 16 vCPUs (AMD EPYC).", "Together these used 6.6 vCPU-hours."]}}